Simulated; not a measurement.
{"formula": "InAsS3", "space_group": "Cmc2_1", "property": "quasiparticle band gap", "method": {"name": "G₀W₀ from r²SCAN, without phonons or spin–orbit coupling, but for the values that name the coupling", "program": "dft", "known_error": "In our tests on 16 semiconductors with heavy atoms, none an oxide, G₀W₀ from r²SCAN missed the measured band gap by 0.2 eV on average without spin–orbit coupling, and by 0.13 with it."}, "notes": ["For the gap with spin–orbit coupling, each band edge is moved as the coupling moves it in r²SCAN.", "The DFT code gives the quasiparticle levels, and our own scripts extrapolate them in plane waves and k-points and interpolate them onto a denser mesh of k-points.", "Coordinates of k are in the reciprocal axes of the conventional cell."], "values": {"band_gap_eV": 1.57, "gap_type": "indirect", "valence_top_at": "near k = (0.2, 1, 0)", "conduction_bottom_at": "Γ", "least_direct_gap_eV": 2.19, "least_direct_gap_at": "Γ", "numerical_error_eV": 0.06, "quasiparticle_weight_at_valence_top": 0.76, "quasiparticle_weight_at_conduction_bottom": 0.78, "gap_between_the_same_states_in_r²SCAN_eV": 1.14, "gap_between_the_same_states_with_bare_exchange_eV": 5.9, "band_gap_with_spin_orbit_eV": 1.56, "least_direct_gap_with_spin_orbit_eV": 2.18}, "structure": {"cell": {"a": 3.692, "b": 18.704, "c": 6.313}, "sites": [["In", "4a", 0, 0.164, 0], ["As", "4a", 0, 0.3546, 0.001], ["S", "4a", 0, 0.0803, 0.3419], ["S", "4a", 0, 0.2505, 0.6501], ["S", "4a", 0, 0.4137, 0.3225]], "relaxed_in": "r²SCAN+rVV10", "starting_structure": "a calculated one from the Alexandria database"}, "ground_state": {"method": "r²SCAN+rVV10", "program": "dft", "energy_above_hull_meV_per_atom": 40, "band_gap_eV": 1.12, "magnetic_order": "none"}, "notes_on_the_results": {"notes": ["G₀W₀ starts from r²SCAN without rVV10, whose gap on this structure is 1.14 eV.", "On 80 k-points, with the screening and the empty bands cut off at 100 eV, G₀W₀'s gap is an unconverged 1.51 eV. Extrapolating the mesh, from 36 and 80 points, changes that by −0.01 eV. Extrapolating the basis, by runs with harder PAW files and cutoffs of up to 260 eV on a coarser mesh, and by a remainder that is fitted to higher cutoffs in small cells, changes it by +0.07 eV. The numerical error is about ±0.06 eV, mostly from the basis.", "Spin–orbit coupling changes r²SCAN's gap by under 0.02 eV."]}, "run_times": {"this_property": ["G₀W₀@r²SCAN quasiparticle energies with their ground state, 4 runs (10 atoms): from 22 s (6 k-points, 541 bands, 100 eV screening cutoff) to 80 s (6 k-points, 1,103 bands, 165 eV screening cutoff) on 4 vCPUs, summing to 3.2 min.", "G₀W₀@r²SCAN quasiparticle energies with their ground state, 2 runs (10 atoms): 54 s (6 k-points, 2,129 bands, 260 eV screening cutoff) and 71 s (80 k-points, 541 bands, 100 eV screening cutoff) on 16 vCPUs (AMD EPYC).", "r²SCAN+rVV10 single point with band energies, 2 runs (10 atoms, 40 k-points): 5 s (bands at 2 k-points) and 7 s (bands at 29 k-points) on 4 vCPUs (Intel Xeon 6975P-C).", "r²SCAN single point, 2 runs (10 atoms): 10 s (40 k-points) and 15 s (200 k-points) on 4 vCPUs (AMD EPYC).", "r²SCAN single point with band energies, 3 runs (10 atoms, 40 k-points): from 10 s (bands at 8 k-points) to 21 s (bands at 63 k-points) on 4 vCPUs (AMD EPYC), summing to 45 s.", "r²SCAN+SOC single point with band energies (10 atoms, 40 k-points, with a search for the band edges over many further k-points): 4 s on one H100 GPU.", "r²SCAN single point with band energies (10 atoms, 40 k-points, bands at 2 k-points): 7 s on 4 vCPUs (Intel Xeon Platinum 8259CL).", "Together these used 52 vCPU-minutes and 4 s of an H100."]}}